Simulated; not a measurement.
{"formula": "Zr3TaFe4", "space_group": "P4/mmm", "property": "Bader charges", "method": {"name": "r²SCAN, with Bader's analysis of the density", "program": "our DFT code", "known_error": "In our tests on over 100 crystals, our DFT code's and VASP's mean charges of an element differed by 0.01 e in the median, and by about 0.3 e at most, in perchlorates, where our DFT code's match a calculation with all the electrons."}, "notes": ["Sites are numbered by element in the order of the structure's list, and are given only where an element's atoms differ by 0.05 e or more.", "A Bader charge is not an oxidation state: in a salt it's usually smaller, and in an alloy it also counts how the atoms share the space.", "Our own script averages the atoms' charges, and gives any maximum of the density on a bond between two like atoms of a non-metal or metalloid to those atoms.", "Electrons between the atoms, as in an electride, count as an atom's unless the density has a maximum there.", "The values leave out spin–orbit coupling.", "The remaining notes are on the crystal's structure and ground state.", "r²SCAN puts the magnetic metals Cr, Fe and Co too low in energy beside many of their compounds, so one that has been made can seem unstable, most of all where that element is among its competing phases.", "r²SCAN can give a metal moments that are too large, or that the real one lacks, and can choose the wrong order."], "caution": "The crystal's structure or ground state is in some doubt; see the notes after the results.", "structure": {"cell": {"a": 3.132, "c": 12.758}, "sites": [["Zr", "1a", 0, 0, 0], ["Zr", "2g", 0, 0, 0.2521], ["Ta", "1b", 0, 0, 0.5], ["Fe", "2h", 0.5, 0.5, 0.1276], ["Fe", "2h", 0.5, 0.5, 0.386]], "relaxed_in": "r²SCAN", "starting_structure": "a calculated one from the Alexandria database"}, "values": {"mean_charges_e": {"Zr": 1.24, "Ta": 0.79, "Fe": -1.12}, "charges_of_unlike_sites_e": {"Fe1": -1.25, "Fe2": -0.99}, "mean_basin_volumes_Å3": {"Zr": 14.2, "Ta": 15.3, "Fe": 16.8}}, "ground_state": {"method": "r²SCAN", "program": "our DFT code", "energy_above_hull_meV_per_atom": 119, "magnetic_order": "antiferromagnetic"}, "notes_on_the_results": {"notes": ["The remaining notes are on the crystal's structure and ground state.", "In its magnetic order, a distortion strains the crystal by up to 1.0%, which is averaged out in the structure that is given."]}, "run_times": {"this_property": ["Our DFT code, r²SCAN single point with Bader charges (16 atoms, 392 k-points, spin-polarised): 52 s on 16 vCPUs (AMD EPYC)."]}}